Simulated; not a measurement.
{"film": "amorphous In–Ga–Zn oxide (In:Ga:Zn = 2:3:1)", "defect": "an oxygen vacancy", "series": "Oxygen vacancies in amorphous In–Ga–Zn oxide (In:Ga:Zn = 2:3:1), from site to site", "method": "Plane-wave PAW DFT in our DFT code, at the one k-point (¼, ¼, ¼) and at the film's own fixed lattice. r²SCAN found the structures, with the middle of a smooth cutoff at 330 eV in the searches and then at 540 eV. HSE06, DD-PBE0 and HISS are single points at those structures, at 510 eV. DD-PBE0 has 1/ε∞ = 0.282 of exact exchange, by the film's calculated ε∞, and HISS is a double range-separated hybrid. An even number of electrons was relaxed without spin, and then tested for a lower magnetic state in r²SCAN, but in the hybrids only at saddles with a narrow gap. \"HSE06, relaxed\" is no single point, but has each structure converged again in HSE06. At each charge DFT relaxed starting structures about the site, and for a full shell that stayed there a learned potential proposed more. The lowest form at the site was taken, which needn't be the lowest in the cell. Where hops were searched, it then settled, step by step, into any lower minimum that it reaches with its electrons kept, either over less than 0.2 eV or, if that minimum is no hop away, by a way no higher than its lowest hop. Values are for the settled form unless they say otherwise. A vacancy lies at that O site of the perfect film which is left over when all O are matched to those by the least movement, so it can move while trapped electrons stay on some of the same metals. An ionised one often settles at another site, and its main level then includes that move. Annealing, which wasn't done, would let an ionised one find lower sites and the glass close up further about it, and so raise its levels. A formation energy has the Fermi level at the conduction edge, counts O from ½O₂ and H from ½H₂ at rest, and has Kumagai and Oba's correction for a charge's images. A level (q/q′) is the Fermi level at which those charges tie. Levels are counted from the same method's conduction edge in the perfect cell, with its atoms at rest, so a negative one is in the gap and a positive one in the band. That edge is at Γ, from a 2×2×2 mesh. Electrons that spread over more than a quarter of the atoms are the band's, and give no value. Atoms' shares and charges, lengths and harmonic wavenumbers are r²SCAN's. A free energy adds the ideal gas and three modes for each atom that comes or goes, and no other change in the film's vibrations or edges. To see whether the glass itself had relaxed, each full shell's form was undone, with any missing O put back in the best of up to 25 holes. A form one hop away wasn't, and may include such a gain. It's the end of one of the lowest few hops, and others may end lower. In, Ga and Zn count as bonded to O within 2.65, 2.35 and 2.5 Å, and to H within 2.45, 2.2 and 2.25. A bond to O is broken or made if it passes that by 0.15 Å on both sides. Coordinates are in Å from the O, the vacant site, the H or the middle of two H.", "film's_making": "The film is modelled by 8 cubic, periodic and stoichiometric cells of 174 atoms, with no surface and no hydrogen of their own. A learned potential cooled each from a melt, at 10 K/ps from 1,900 to 700 K, at no pressure. r²SCAN relaxed the cells to zero pressure, though a cube keeps a shear stress of about 1 GPa, and aged them: it put a vacancy (neutral, and +2) or a proton at each O, or a hydride beside each metal atom, relaxed, undid that and relaxed again, and kept any form that was over 0.04 eV lower with no O–O or metal–metal bond. A wider search can still find lower ones. A sputtered or ALD film isn't made so, and its structure may differ.", "known_errors": "At 34 sites r²SCAN's search was repeated with twice the effort and another seed. Of their 60 forms, 49 kept their energy within 0.05 eV. Seven came out lower, by up to 0.4 eV (about 30% of r²SCAN's gap), and four higher, by up to 0.75. Forms in five compositions were relaxed again in cells eight times as large, in r²SCAN at the lower cutoff and with no new search. Some bare vacancies then gave their electrons to the band, and fell by 0.4 to 1.5 eV (30% of r²SCAN's gap or more), so the small cell can hold forms that a film wouldn't. They were all three neutral ones whose filled level lay within 0.3 eV of the conduction edge, three of 13 from there to 0.7, and seven of nine at +1 within 0.6, but none of 13 deeper forms. With electrons kept at the defect, 39 levels moved by 0.05 eV (root mean square; 4% of that gap), and 81 formation energies by 0.06, but 20 others, in which more than five atoms move over 0.5 Å, by 0.18 (15%). At the same structures, 16 r²SCAN levels differed in VASP by 0.04 eV, and 40 formation energies by 0.07 (root mean squares; 3 and 5% of the gap). From each method's conduction edge, 29 levels lay on average 0.57 eV higher in r²SCAN than in the RPA with G₀W₀'s edge, and 0.40 higher in HSE06 (19 and 14% of G₀W₀'s gap). DD-PBE0's and HISS's differed from the RPA's by 2 and 5% of it (root mean squares), though their gaps are 17% wider. Where the ionised vacancy barely stays at its site, how far it settles depends on the search. ", "lab_check": "We found no measured thermodynamic level or formation energy of this defect in an amorphous film, so those and their trends with composition are unchecked. In crystalline ZnO, each method makes the vacancy deep, with no stable +1 charge, as is observed. Its filled level's depth there was 32% (1.0 eV) less than its absorption peak's energy in HSE06, which misses our bar of 0.8 eV, and 9 to 11% less in DD-PBE0 and HISS. With no bar set, 53 neutral vacancies' filled levels in amorphous InGaZnO₄ were compared with the mean optical depths of states in two sorts of transistor, which were put down to vacancies only by comparison with DFT. On average HSE06's were 17 and 31% too shallow, DD-PBE0's 36 and 13% too deep, and HISS's within 15%. HSE06's gap of amorphous InGaZnO₄ is 21% under measured ones, and DD-PBE0's and HISS's are 8 to 9% over.", "cell": {"atoms": "In24 Ga36 Zn12 O102", "side_Å": 12.95, "film's_density_g/cm³": 5.81}, "site": "cell 3, site 169 (InGa2), an O that was chosen at random, apart from its cell's others", "that_O_in_the_perfect_film": {"its_metals_(and_how_many_O_each_has)": "Ga at 1.86 Å (4 O), Ga at 1.94 Å (5 O), In at 2.10 Å (4 O)", "Bader_charge_e": -1.29, "electron's_potential_energy_over_the_mean_at_O_eV": -0.13, "atoms_within_3.5_Å_xyz": "O 0.00 0.00 0.00; Ga -0.90 -0.61 -1.50; Ga -0.80 1.76 0.18; In 0.24 -1.45 1.50; O -0.10 1.98 -1.64; O -2.55 0.83 -0.09; O 0.81 2.54 0.99; In 1.93 1.72 -1.19; O 1.09 -0.03 2.70; O -1.85 -2.10 -1.05; O 1.45 -2.64 0.20; O 0.35 -1.61 -2.60; O 2.86 -0.32 -1.48; O -2.18 -0.60 2.60; O -1.88 0.06 -2.94"}, "cell's_gap_eV": {"r²SCAN": 1.6, "HSE06": 2.73, "DD-PBE0": 3.75, "HISS": 3.66, "HSE06, relaxed": 2.84}, "calculated_static_permittivity_in_the_correction": 12.9, "charges": [{"charge": "+2", "starting_structures": "28, of which 1 went to another place or bonding", "film's_change": {"furthest_move": "Zn by 1.61 Å", "move_over_0.5_Å": "2 Zn, 5 O and 1 In", "bonds_broken": "3 In–O and 2 Zn–O", "bonds_made": "2 In–O, 1 Ga–O and 1 Zn–O"}, "atoms_within_3.5_Å_xyz": "O 0.04 1.06 -1.03; Ga -0.85 -0.44 -1.68; In -0.21 -1.47 1.33; Ga -0.84 1.94 0.42; O -1.59 -1.53 -0.41; O 0.92 -0.03 2.39; O -2.45 0.99 0.19; O 1.28 -2.47 0.14; In 2.03 1.73 -1.21; O 0.79 2.63 1.06; O 0.27 -1.56 -2.69; O 2.86 -0.31 -1.48; O -2.05 -0.68 2.59", "formation_energy_eV": {"r²SCAN": 3.19, "HSE06": 3.43, "DD-PBE0": 4.33, "HISS": 4.41, "HSE06, relaxed": 3.59}, "of_which_the_images'_correction_in_r²SCAN_eV": 0.41, "a_lower_form_one_hop_away": {"hop": "the vacancy moves", "barrier_in_r²SCAN_eV": 0.35, "formation_energy_eV": {"r²SCAN": 2.96, "HSE06": 3.0, "DD-PBE0": 3.87, "HISS": 3.9, "HSE06, relaxed": 3.15}}}, {"charge": "+1", "starting_structures": "3, of which 3 gave electrons to the conduction band", "no_form": "r²SCAN found none here, and the hybrids weren't tried."}, {"charge": "0", "starting_structures": "34, of which 3 gave electrons to the conduction band", "trapped_electrons": {"of_the_highest_filled_level": "In with 3 O has 24% (and gains 0.71 e), Ga with 4 O has 11% (and gains 0.32 e)", "closest_of_those_metals": "In–Ga at 2.99 Å, against 3.63 in the perfect film"}, "film's_change": {"furthest_move": "O by 0.75 Å", "move_over_0.5_Å": "1 O and 1 Zn", "bonds_broken": "1 In–O", "bonds_made": "1 Ga–O and 1 Zn–O"}, "atoms_within_3.5_Å_xyz": "In -0.01 -1.13 1.17; Ga -0.80 1.62 0.32; O -0.13 1.26 -1.53; Ga -1.06 -0.43 -1.72; O -2.51 0.75 -0.09; O 0.87 2.49 0.91; In 1.95 1.71 -1.19; O 1.16 -0.07 2.62; O 1.42 -2.53 0.19; O -1.86 -1.96 -1.11; O 0.30 -1.52 -2.66; O 2.85 -0.32 -1.48; O -2.24 -0.63 2.59", "trapped_electrons'_Kohn–Sham_level_eV": {"r²SCAN": -0.38, "HSE06": -0.86, "DD-PBE0": -1.71, "HISS": -1.26, "HSE06, relaxed": -1.04}, "formation_energy_eV": {"r²SCAN": 3.64, "HSE06": 3.46, "DD-PBE0": 3.57, "HISS": 4.03, "HSE06, relaxed": 3.47}}], "level_(+2/0)_from_the_conduction_edge_eV": {"r²SCAN": 0.22, "HSE06": 0.02, "DD-PBE0": -0.38, "HISS": -0.19, "HSE06, relaxed": -0.06}, "that_level_with_the_lower_forms_one_hop_away_eV": {"r²SCAN": 0.34, "HSE06": 0.23, "DD-PBE0": -0.15, "HISS": 0.06, "HSE06, relaxed": 0.16}, "stable_charge_at_the_conduction_edge,_before_any_hop": {"r²SCAN": "+2", "HSE06": "+2", "DD-PBE0": "0", "HISS": "0", "HSE06, relaxed": "0"}, "those_methods_agree_on_it": false, "notes": ["At charge +2, the film doesn't go back once the defect is undone, but in r²SCAN stays 0.12 eV over where it began.", "In HISS and relaxed HSE06, the other charge is the stable one after that hop."], "note_on_the_runs": "A run of rough relaxations has up to four, with the time of all and the steps of the longest.", "run_times": ["rough r²SCAN relaxations of a search, in our DFT code, 19 runs (173 to 174 atoms): 38 to 503 s each on 8 vCPUs (AMD EPYC).", "relaxations with a learned potential, and not DFT, 2 runs (173 atoms): 7 s each on one shared H100.", "rough r²SCAN relaxations of a search, in our DFT code, 10 runs (173 to 174 atoms): 114 to 840 s each on 4 vCPUs (AMD EPYC, Intel Xeon).", "r²SCAN relaxation and single point, in our DFT code, 4 runs (173 to 174 atoms): 167 to 264 s each on 8 vCPUs (AMD EPYC, Intel Xeon).", "single points in HSE06, DD-PBE0, HISS, with the search for lower states, in our DFT code, 3 runs (173 to 174 atoms): 43 to 47 s each on one H100.", "HSE06 relaxation and single point, in our DFT code, 3 runs (173 to 174 atoms): 24 to 26 s each on one H100.", "the molecule O₂ in each method, in our DFT code (2 atoms): 42 s on one H200.", "r²SCAN force constants by finite differences, in our DFT code (174 atoms): 296 s on 8 vCPUs (Intel Xeon).", "single points in r²SCAN, HSE06, DD-PBE0, HISS, with the search for lower states, in our DFT code (174 atoms): 139 s on one H100.", "single points in HSE06, with the search for lower states, in our DFT code (174 atoms): 41 s on one H100."]}